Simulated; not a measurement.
{"formula": "MnRhBi3", "space_group": "Cmmm", "property": "surface energy and work function", "of": {"face": "(0 1 0)", "termination": "Bi, with 2 Bi at 0.51 Å beneath it as cut"}, "method": {"name": "r²SCAN+rVV10 on a slab", "program": "dft", "known_error": "In our r²SCAN tests on four faces of Fe and Ni, work functions were 0.25 to 1.0 eV too low, and Fe's mean surface energy matched measurement; other magnets' are untested."}, "notes": ["The slab was started in the crystal's magnetic order, and no other was tried at the face.", "The surface stress is rough: in our test on one face of a metal, it went from 0.8 to 1.9 N/m with the mesh and the thickness.", "Layers, chains or molecules can stay where the learned potential left them, with forces under the limit, so the outer atoms' moves are unsure.", "The moments are sizes, for each element's outermost atoms, however deep those lie. Each is within a sphere whose radius is about 0.4 of its atom's shortest bond, so a change in that bond at the face changes the value by that alone.", "The cut breaks no bond between nearest neighbours.", "The slab is bare and stoichiometric. A learned potential (PET-OMat) chose its cut and starting positions, from which r²SCAN+rVV10 relaxed it. A reconstruction may have been missed, and no other thickness was tried.", "The values leave out spin–orbit coupling.", "The remaining notes are on the crystal's structure and ground state.", "r²SCAN+rVV10 can give a metal moments that are too large, or that the real one lacks, and can choose the wrong order."], "caution": "The crystal's structure or ground state is in some doubt; see the notes after the results.", "values": {"surface_energy_J_per_m2": 0.27, "cleavage_energy_meV_per_A2": 33.6, "work_function_eV": 4.04, "tensile_surface_stress_averaged_over_directions_N_per_m": 0.3, "outer_atoms_move_out_from_slab_middle_A": {"Bi": -0.05}, "moment_within_spheres_of_topmost_atoms_μB": {"Mn": 4.08}, "their_moment_within_spheres_in_the_crystal_μB": {"Mn": 4.08}}, "structure": {"cell": {"a": 8.857, "b": 13.764, "c": 4.106}, "sites": [["Mn", "2a", 0, 0, 0], ["Mn", "2c", 0.5, 0, 0.5], ["Rh", "4g", 0.3011, 0, 0], ["Bi", "4i", 0, 0.3412, 0], ["Bi", "8q", 0.1918, 0.1219, 0.5]], "relaxed_in": "r²SCAN+rVV10", "starting_structure": "a calculated one from the Open Quantum Materials Database", "slab": {"atoms": 40, "thickness_A": 13.8, "surface_cell": {"a": 8.21, "b": 8.86, "gamma": 90.0}}}, "ground_state": {"method": "r²SCAN+rVV10", "program": "dft", "energy_above_hull_meV_per_atom": 22, "magnetic_order": "antiferromagnetic"}, "notes_on_the_results": {"notes": ["The remaining notes are on the crystal's structure and ground state.", "In its magnetic order, a distortion shifts atoms by up to 0.03 Å, which is averaged out in the structure that is given."]}, "run_times": {"this_property": ["The learned potential PET-OMat, first guess at the structure, which DFT may not use (20 atoms): 10 s on 4 vCPUs (AMD EPYC).", "The learned potential PET-OMat, screening and relaxations of candidate slabs, 2 runs (at most 96 atoms): 1.8 min (1 face) and 4.0 min (13 faces) on 16 vCPUs.", "r²SCAN+rVV10 relaxation in a fixed cell, 2 runs (spin-polarised, cell with vacuum): 1.7 min (40 atoms, 25 k-points, 4 steps) and 5.2 min (60 atoms, 15 k-points, 6 steps) on 16 vCPUs (AMD EPYC).", "r²SCAN+rVV10 single point, 3 runs (spin-polarised): from 2.0 min (40 atoms, 49 k-points, cell with vacuum) to 2.6 min (20 atoms, 448 k-points) on 16 vCPUs (AMD EPYC), summing to 7.2 min.", "r²SCAN+rVV10 single point (60 atoms, 28 k-points, spin-polarised, cell with vacuum): 7.4 min on 32 vCPUs (AMD EPYC).", "Together these used 9.3 vCPU-hours.", "These runs were for 2 cuts of its faces together."]}}